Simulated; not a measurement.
{"formula": "Tl4InCl5", "space_group": "I4", "property": "effective masses", "method": {"name": "r²SCAN+rVV10 without spin–orbit coupling or phonons, as the bare bands' conductivity masses, averaged over each edge's carriers at 300 K", "program": "The DFT code and BoltzTraP2 26.3.1", "known_error": "Without spin–orbit coupling, masses in compounds of Tl, Pb, Bi, Po or At can be far off, and in our tests on two lead chalcogenides were about four times the measured ones or more."}, "notes": ["A carrier's mass is the harmonic mean over directions.", "The distance to the next band is the least at one k-point, among the states within 0.1 eV of the edge.", "Spin–orbit coupling on its heavy atoms can change the masses markedly.", "Coordinates of k are in the reciprocal axes of the conventional cell.", "The remaining notes are on the crystal's structure and ground state.", "Without spin–orbit coupling, the gap in r²SCAN+rVV10 of a halide of Tl or Pb is typically about 10% too narrow.", "With spin–orbit coupling a gap in r²SCAN+rVV10 is usually too narrow, so it needn't be nearer the real one than the gap without."], "caution": "The crystal's structure or ground state is in some doubt; see the notes after the results.", "structure": {"cell": {"a": 9.791, "c": 6.437}, "sites": [["Tl", "8c", 0.0971, 0.2876, 0], ["In", "2a", 0, 0, 0.4087], ["Cl", "2a", 0, 0, 0.817], ["Cl", "8c", 0.0881, 0.3018, 0.5034]], "relaxed_in": "r²SCAN+rVV10", "starting_structure": "a calculated one from the Alexandria database"}, "values": {"electron_mass_mₑ": 0.48, "electron_masses_by_direction_mₑ": {"in the ab plane": 0.52, "along c": 0.41}, "electron_density_of_states_mass_mₑ": 1.2, "effective_density_of_conduction_states_at_300_K_per_cm3": 3.4e+19, "conduction_bottom_at": "zone-boundary point k = (0.5, 0, 0.5)", "distance_to_the_next_conduction_band_eV": 0.59, "hole_mass_mₑ": 1.5, "hole_masses_by_direction_mₑ": {"in the ab plane": 1.9, "along c": 1.0}, "hole_density_of_states_mass_mₑ": 4.4, "effective_density_of_valence_states_at_300_K_per_cm3": 2.3e+20, "valence_top_at": "zone-boundary point k = (0.5, 0, 0.5)", "distance_to_the_next_valence_band_eV": 0.5}, "ground_state": {"method": "r²SCAN+rVV10", "program": "dft", "energy_above_hull_meV_per_atom": 43, "magnetic_order": "none"}, "notes_on_the_results": {"notes": ["The remaining notes are on the crystal's structure and ground state.", "The crystal's relaxation moved far from the starting structure."]}, "run_times": {"this_property": ["r²SCAN+rVV10 single point with band energies (10 atoms, 32 k-points, bands at 31 k-points): 36 s on 4 vCPUs (Intel Xeon).", "r²SCAN+rVV10 single point with band energies, 5 runs (10 atoms, 32 k-points): from 19 s (bands at 173 k-points) to 37 s (bands at 320 k-points) on 16 vCPUs (Intel Xeon), summing to 2.5 min.", "BoltzTraP2, band interpolation and Boltzmann transport (10 atoms, 2 bands, 626 irreducible k-points): 16 s on 4 vCPUs (AMD EPYC).", "Together these used 43 vCPU-minutes."]}}